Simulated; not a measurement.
{"series": "Guests making the same hops into vacancies of amorphous Ta₂N, in which only the guest changes", "guest": "K", "host": "amorphous Ta₂N", "what": "One K atom on a site of Ta, hopping into a vacancy of that site's element beside it. A real glass needn't diffuse by vacancies, which can close up, above all when it's warm.", "method": "Plane-wave PAW DFT in our DFT code, in neutral cells at the host's own lattice, with a Gaussian smearing of 0.1 eV and no vibrational terms. r²SCAN relaxed the atoms to about 0.025 eV/Å, and ran climbing-image elastic bands to 0.06, at the one k-point (¼, ¼, ¼) and without the program's default test that a top has only one unstable direction. Its energies are single points with a search for lower electronic states, on a shifted 2×2×2 mesh, with a smooth cutoff centred on 510 eV, and are extrapolated to no smearing. PBEsol and RPBE have the same structures, scaled to the host's volume in that functional, with no relaxation or search of their own, so a very low barrier can come out negative. They start from r²SCAN's state, or for a foreign guest from V to Ni afresh, with a moment on it.", "search": "The learned potential PET-MAD-S 1.6 tried 24 random vacancies, each with up to three of its nearest like atoms. 23 stayed open at both ends of a hop with a barrier, and each took its easiest such hop. r²SCAN ran 12 of them for the host's own atom, and these are among those that it confirmed. So they aren't a fair sample of all its sites, and probably favour that atom over a guest. A guest starts from that atom's band. The potential also relaxed three bowed paths for it, and r²SCAN ran the lowest that went another way, if that was about as low. Other neighbours' hops, and the vacancy's way back round the guest, weren't tried.", "definitions": "The substitution energy is that of exchanging a host atom for the guest, with both elements as reservoirs. It and the binding count from any lower state to which the host relaxed once its atom was put back (host_settled_by_eV). A vacancy's formation energy is against its own element too. The binding is positive where the guest makes the vacancy cheaper to form. The barrier is the path's top over its start. The activation over the host's own atom is the guest's barrier, less that atom's on the same hop and less the binding. An element's reference is its crystal, relaxed in each functional: body-centred cubic K; body-centred cubic Ta. A rate is (kT/h) exp(−barrier/kT), with that prefactor assumed, for a guest that is already at the start. It ignores the hop back, and so is no rate of diffusion. Neighbours lie within 0.45 Å of the sum of the two covalent radii. Charges and volumes are Bader's, and are null where the program warned of unstable basins at or beside the guest, and for Be, whose charges proved erratic. Moments are Hirshfeld's, and in a host that is otherwise no magnet a small one on the cell alone may be an artefact. atoms_near lists those within 3.6 Å of the guest, by their x, y and z from it in Å. band is at the one k-point, and gives each image's distance of the guest from its start in Å, and its energy in eV. Of the other bands, an unfinished one was usually stopped as too high, so its top is no saddle, and one to no well ends under 0.05 eV below its top. band's_warnings are the program's own codes. estimated_change_at_a_relaxed_volume_eV comes from the pressures and the bulk modulus, and isn't included in any value.", "lab_check": "This sort of host hasn't been checked. In metallic glasses, changes between guests in the main method's mean activation over the host's own atom missed those in measured activation energies of diffusion by 105% of their size.", "known_errors": "Sites differ, and one guest's barriers in one host scatter by a median 60% of their mean. A missed path leaves a barrier too high. Twice as many bowed paths from another seed moved 48 barriers by a mean of 0.000 eV (0.0% of their mean size). Going from the one k-point to the mesh moved 1309 barriers of voids and vacancies by a mean of 0.05 eV (5% of their mean size), and a 3×3×3 mesh then moved 16 voids' barriers by a mean of 0.02 eV (1% of their mean size). VASP's r²SCAN, on the same structures, differed from 23 barriers by a mean of 0.005 eV (0.5% of their mean size). The test of a top's order left 13 voids' barriers unchanged, 12 of them in metallic glasses. Three more, in trial cells of nitrides, gave no comparison, as the repeat found a lower start. No larger cell was tried.", "the_host": {"cells": "3 periodic cells with no surface, chosen from four or five for a low energy and no strong Bragg peak, though so small a cell can be partly ordered or demixed. Learned potentials quenched them from the melt (NEP89, under 1 GPa, at about 600 K/ps; PET-MAD-S 1.6 at about 3000 K/ps), with springs to keep hot anions from pairing. The learned PET-MAD-S 1.6 annealed each briefly and kept whichever of 460 or more local disturbances, swaps of unlike atoms among them, lowered it, and r²SCAN relaxed it to about zero stress. Such a glass can still settle further, and a deposited film can be more porous, less pure or crystalline.", "atoms_in_a_cell": {"N": 36, "Ta": 72}, "in_r²SCAN_without_spin": {"density_g_cm3": 14.87, "one_cell's_rough_bulk_modulus_GPa": 240, "states_at_the_Fermi_level_per_eV_and_atom": 0.42, "mean_Bader_charges_e": {"N": -1.76, "Ta": 0.88}}}, "over_the_hops": {"on_Ta_sites": {"substitution_energy_eV": {"count": 4, "mean": {"r²SCAN": 3.92, "PBEsol": 4.08, "RPBE": 4.09}, "r²SCAN's_range": [3.39, 4.39], "r²SCAN's_standard_error": 0.21, "methods'_agreement_beyond_0.05_eV": {"on_each_member's_sign": {"agree": 4, "disagree": 0}, "on_each_pair's_order": {"agree": 5, "disagree": 0, "too_close_to_tell": 1}}}, "binding_to_the_vacancy_eV": null, "barrier_eV": null, "activation_over_the_host's_own_atom_eV": null}}, "hops": [{"hop": 1, "cell": 1, "between_sites_of": "Ta", "no_barrier": "From both sites the guest relaxed to within 1 Å of one place, so it makes no hop between them.", "no_binding": "Beside the vacancy the guest led to an arrangement that is lower for the host's own atom too, and that gain would count as binding.", "doubts": ["At the start, the guest lies over 1 Å from its place in the hop of the host's own atom."], "substitution_energy_eV": {"r²SCAN": 3.39, "PBEsol": 3.82, "RPBE": 3.72}, "barrier_of_the_host's_own_atom_eV": {"r²SCAN": 0.29, "PBEsol": 0.47, "RPBE": 0.35}, "vacancy's_formation_energy_with_no_guest_eV": {"r²SCAN": 2.66, "PBEsol": 2.77, "RPBE": 2.37}, "in_r²SCAN": {"with_no_vacancy": {"distance_from_the_site_Å": 0.8, "neighbours": {"N": {"count": 5, "shortest_Å": 2.49, "mean_Å": 2.66}, "Ta": {"count": 14, "shortest_Å": 2.7, "mean_Å": 3.44}}, "charge_e": 0.62, "volume_Å³": 14.1, "moment_μB": 0.0}, "at_the_start": {"neighbours": {"N": {"count": 6, "shortest_Å": 2.63, "mean_Å": 2.79}, "Ta": {"count": 16, "shortest_Å": 2.71, "mean_Å": 3.59}}, "charge_e": 0.66, "volume_Å³": 15.0, "moment_μB": 0.0, "atoms_near": "N 0.22 -0.08 2.62; N 0.88 -0.45 -2.49; Ta -1.01 0.80 -2.38; N 1.86 1.84 0.72; N 0.21 -2.57 1.11; N -2.81 -0.31 0.62; Ta -1.65 -1.15 2.08; N -1.70 -1.19 -2.20; Ta 1.64 -1.54 2.16; Ta 3.31 0.43 0.08; Ta 1.33 3.00 -0.91; Ta 1.76 1.33 2.63; Ta -1.74 3.07 -0.44; Ta -2.91 -1.92 -0.75"}}}, {"hop": 2, "cell": 1, "between_sites_of": "Ta", "no_barrier": "The guest hardly rests at its start, as its path rises by under 0.05 eV, on the band or in the single points.", "no_binding": "The pair falls from its start with hardly any barrier, so that is no resting place.", "substitution_energy_eV": {"r²SCAN": 4.39, "PBEsol": 4.45, "RPBE": 4.63}, "barrier_of_the_host's_own_atom_eV": {"r²SCAN": 1.17, "PBEsol": 1.09, "RPBE": 1.15}, "vacancy's_formation_energy_with_no_guest_eV": {"PBEsol": 1.79, "RPBE": 1.34}, "in_r²SCAN": {"with_no_vacancy": {"distance_from_the_site_Å": 0.4, "neighbours": {"N": {"count": 4, "shortest_Å": 2.39, "mean_Å": 2.45}, "Ta": {"count": 14, "shortest_Å": 2.61, "mean_Å": 3.27}}, "charge_e": 0.56, "volume_Å³": 12.6, "moment_μB": 0.0}, "at_the_start": {"neighbours": {"N": {"count": 4, "shortest_Å": 2.37, "mean_Å": 2.45}, "Ta": {"count": 13, "shortest_Å": 2.73, "mean_Å": 3.31}}, "charge_e": 0.58, "volume_Å³": 13.3, "moment_μB": 0.0, "atoms_near": "N -1.72 1.61 -0.22; N 2.35 0.32 -0.57; N -1.05 -0.05 2.26; N -1.87 -1.44 -0.84; Ta -1.74 -1.73 1.19; Ta 2.19 -1.74 -0.72; Ta 2.54 0.61 1.46; Ta -0.79 1.94 -2.18; Ta 1.90 2.17 -1.13; Ta -0.39 -2.88 -1.36; Ta -0.57 3.25 0.33; Ta -2.57 1.33 1.74; Ta -2.20 -0.52 -2.63; Ta -0.05 1.79 3.01; Ta 0.30 -1.32 3.31"}}}, {"hop": 3, "cell": 2, "between_sites_of": "Ta", "no_barrier": "From both sites the guest relaxed to within 1 Å of one place, so it makes no hop between them.", "no_binding": "The guest's places with and without the vacancy are 1.6 Å apart, so the difference between two sites might count as binding.", "doubts": ["At the start, the guest lies over 1 Å from its place in the hop of the host's own atom."], "substitution_energy_eV": {"r²SCAN": 3.84, "PBEsol": 3.86, "RPBE": 3.92}, "barrier_of_the_host's_own_atom_eV": {"r²SCAN": 0.72, "PBEsol": 0.58, "RPBE": 0.71}, "vacancy's_formation_energy_with_no_guest_eV": {"r²SCAN": 1.71, "PBEsol": 1.98, "RPBE": 1.4}, "in_r²SCAN": {"with_no_vacancy": {"distance_from_the_site_Å": 0.4, "neighbours": {"N": {"count": 4, "shortest_Å": 2.53, "mean_Å": 2.69}, "Ta": {"count": 13, "shortest_Å": 2.84, "mean_Å": 3.37}}, "charge_e": 0.54, "volume_Å³": 14.0, "moment_μB": 0.0}, "at_the_start": {"neighbours": {"N": {"count": 4, "shortest_Å": 2.58, "mean_Å": 2.8}, "Ta": {"count": 14, "shortest_Å": 3.04, "mean_Å": 3.55}}, "charge_e": 0.64, "volume_Å³": 15.9, "moment_μB": 0.0}}}, {"hop": 4, "cell": 3, "between_sites_of": "Ta", "no_barrier": "From both sites the guest relaxed to within 1 Å of one place, so it makes no hop between them.", "no_binding": "The guest's places with and without the vacancy are 1.1 Å apart, so the difference between two sites might count as binding.", "doubts": ["At the start, the guest lies over 1 Å from its place in the hop of the host's own atom."], "substitution_energy_eV": {"r²SCAN": 4.05, "PBEsol": 4.19, "RPBE": 4.08}, "barrier_of_the_host's_own_atom_eV": {"r²SCAN": 0.5, "PBEsol": 0.61, "RPBE": 0.48}, "vacancy's_formation_energy_with_no_guest_eV": {"PBEsol": 2.78, "RPBE": 2.59}, "in_r²SCAN": {"with_no_vacancy": {"distance_from_the_site_Å": 0.2, "neighbours": {"N": {"count": 5, "shortest_Å": 2.37, "mean_Å": 2.4}, "Ta": {"count": 14, "shortest_Å": 2.88, "mean_Å": 3.46}}, "charge_e": 0.62, "volume_Å³": 12.8, "moment_μB": 0.0}, "at_the_start": {"neighbours": {"N": {"count": 5, "shortest_Å": 2.38, "mean_Å": 2.69}, "Ta": {"count": 14, "shortest_Å": 2.85, "mean_Å": 3.57}}, "charge_e": 0.69, "volume_Å³": 15.3, "moment_μB": 0.0, "atoms_near": "N -0.33 -2.30 -0.51; N -1.87 1.58 -0.45; N 1.11 2.36 -0.67; N 2.26 0.08 -1.52; Ta 2.59 1.18 0.14; Ta -3.12 -0.15 0.07; N -0.66 -0.44 -3.06; Ta -1.52 2.41 1.54; Ta 1.21 -3.20 0.28; Ta -0.66 -2.43 -2.42; Ta 2.49 -1.13 2.25"}}}], "run_times": ["r²SCAN relaxations and elastic bands in our DFT code, for a hop into a vacancy, 4 runs (107 atoms): 40 to 65 s each on one H200.", "searches for lower electronic states, and single points in r²SCAN, PBEsol and RPBE, in our DFT code, 6 runs (107 to 108 atoms): 59 to 171 s each on one H200.", "a search for paths on the learned potential PET-MAD-S 1.6, 4 runs (107 atoms): 63 to 414 s each on 4 vCPUs (AMD EPYC, Intel Xeon).", "r²SCAN relaxations and elastic bands in our DFT code, for a hop into a vacancy, 4 runs (107 atoms): 315 to 2,718 s each on 16 vCPUs (AMD EPYC, AMD EPYC 9755, Intel Xeon).", "searches for lower electronic states, and single points in r²SCAN, PBEsol and RPBE, in our DFT code, 8 runs (107 to 108 atoms): 1,699 to 13,997 s each on 16 vCPUs (AMD EPYC, Intel Xeon).", "r²SCAN relaxations in our DFT code, of a guest on the host's site, 4 runs (108 atoms): 340 to 421 s each on 8 vCPUs (AMD EPYC).", "r²SCAN relaxation of an element's crystal in our DFT code, 2 runs (1 atoms): 8 to 11 s each on 8 vCPUs (AMD EPYC).", "PBEsol relaxation of an element's crystal in our DFT code, 2 runs (1 atoms): 7 to 8 s each on 8 vCPUs (AMD EPYC).", "RPBE relaxation of an element's crystal in our DFT code, 2 runs (1 atoms): 8 to 9 s each on 8 vCPUs (AMD EPYC).", "searches for lower electronic states, and single points in r²SCAN, PBEsol and RPBE, in our DFT code (108 atoms): 56 s on one H100."]}